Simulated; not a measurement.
{"formula": "GeS", "space_group": "P2_1/m", "property": "Seebeck coefficient against doping and temperature", "of": {"carriers": "holes"}, "method": {"name": "Boltzmann equation at a constant relaxation time, on r²SCAN's bands with spin–orbit coupling and without rVV10", "program": "The DFT code and BoltzTraP2 26.3.1", "known_error": "In our tests on 18 doped crystals with gaps under 1 eV in r²SCAN, it missed 76 measured coefficients by 24 μV/K in the median, and nine in ten by under 100."}, "notes": ["BoltzTraP2 interpolated the bands from 596 k-points that symmetry leaves distinct, and misses further points near the edges by about 1 meV.", "Each mass is that of one parabolic band with as many holes and the same conductivity or Seebeck coefficient. Those are of the holes alone, and count the undoped crystal's own among them.", "The values without an axis are for grains of all orientations side by side. In so low a symmetry the axes are the conductivity's principal ones, which are found anew at each doping and temperature.", "While one sign of carrier conducts, the coefficient depends on how the relaxation time changes with energy, and not on its length. The second set of values has scattering in proportion to the density of states, which in doped crystals missed measurements by more, nearly always falling short, and sometimes had the wrong sign.", "Doping only moves the Fermi level in the static crystal's bands, which is crude at 10²¹ per cm³. Phonon drag and polarons are left out, and whether the crystal can be so doped or so heated isn't calculated."], "caution": "Some of these results are doubtful; see the notes after them.", "structure": {"cell": {"a": 4.495, "b": 3.636, "c": 5.639, "beta": 110.66}, "sites": [["Ge", "2e", 0.2421, 0.25, 0.389], ["S", "2e", 0.1326, 0.25, 0.7771]], "relaxed_in": "r²SCAN+rVV10", "starting_structure": "a calculated one from the Alexandria database"}, "values": {"net_doping_per_cm3": [1e+18, 1e+19, 1e+20, 1e+21], "seebeck_coefficient_microvolt_per_K": {"300 K": [368, 186, 64, 62], "600 K": [99, 263, 132, 102], "900 K": [16, 161, 204, 132]}, "seebeck_coefficient_with_scattering_by_density_of_states_microvolt_per_K": {"300 K": [305, 131, 19, -30], "600 K": [-26, 174, 51, -19], "900 K": [-89, 8, 83, 1]}, "seebeck_coefficient_by_axis_microvolt_per_K": {"best conducting": {"300 K": [363, 182, 69, 72], "600 K": [94, 273, 147, 118], "900 K": [22, 177, 229, 149]}, "second": {"300 K": [372, 191, 57, 46], "600 K": [83, 252, 116, 80], "900 K": [-11, 134, 176, 106]}, "third": {"300 K": [368, 186, 63, 43], "600 K": [177, 262, 126, 70], "900 K": [96, 191, 185, 91]}}, "conductivity_over_relaxation_time_1e18_per_ohm_m_s": {"300 K": [0.13, 1.2, 9.5, 52], "600 K": [0.37, 1.1, 8.5, 51], "900 K": [1.3, 1.5, 7.4, 49]}, "conductivity_over_relaxation_time_by_axis_1e18_per_ohm_m_s": {"best conducting": {"300 K": [0.17, 1.6, 13, 94], "600 K": [0.51, 1.5, 12, 95], "900 K": [2.0, 2.3, 11, 93]}, "second": {"300 K": [0.16, 1.6, 12, 44], "600 K": [0.47, 1.4, 10, 43], "900 K": [1.7, 1.8, 8.2, 41]}, "third": {"300 K": [0.047, 0.45, 3.5, 17], "600 K": [0.12, 0.4, 3.1, 15], "900 K": [0.41, 0.52, 2.6, 14]}}, "undoped_seebeck_coefficient_microvolt_per_K": {"300 K": 8, "600 K": 1, "900 K": -3}, "undoped_seebeck_coefficient_with_scattering_by_density_of_states_microvolt_per_K": {"300 K": -122, "600 K": -99, "900 K": -98}, "undoped_seebeck_coefficient_by_axis_microvolt_per_K": {"best conducting": {"300 K": -9, "600 K": -7, "900 K": 2}, "second": {"300 K": -15, "600 K": -18, "900 K": -29}, "third": {"300 K": 181, "600 K": 114, "900 K": 81}}, "undoped_conductivity_over_relaxation_time_1e18_per_ohm_m_s": {"300 K": 0.014, "600 K": 0.36, "900 K": 1.4}, "undoped_conductivity_over_relaxation_time_by_axis_1e18_per_ohm_m_s": {"best conducting": {"300 K": 0.019, "600 K": 0.5, "900 K": 2.0}, "second": {"300 K": 0.019, "600 K": 0.46, "900 K": 1.7}, "third": {"300 K": 0.0046, "600 K": 0.11, "900 K": 0.4}}, "undoped_carriers_of_each_sign_per_cm3": {"300 K": 5.5e+16, "600 K": 1.6e+18, "900 K": 7e+18}, "fermi_level_below_the_valence_band_top_eV": {"300 K": [-0.05, 0.03, 0.17, 0.43], "600 K": [-0.11, -0.03, 0.14, 0.4], "900 K": [-0.14, -0.09, 0.09, 0.37]}, "conductivity_mass_in_electron_masses": {"300 K": [0.23, 0.23, 0.3, 0.55], "600 K": [0.27, 0.27, 0.33, 0.55], "900 K": [0.34, 0.34, 0.38, 0.57]}, "seebeck_mass_in_electron_masses": {"300 K": [0.39, 0.4, 0.47, 2.1], "600 K": [0.45, 0.45, 0.55, 1.8], "900 K": [0.61, 0.62, 0.75, 1.7]}, "highest_power_factor_over_relaxation_time_1e10_W_per_m_K2_s": {"300 K": 20, "600 K": 53, "900 K": 85}, "doping_at_that_power_factor_per_cm3": {"300 K": 1e+21, "600 K": 1e+21, "900 K": 1e+21}, "seebeck_coefficient_at_that_power_factor_microvolt_per_K": {"300 K": 62, "600 K": 102, "900 K": 132}, "with_a_coefficient_of_at_least_100_microvolt_per_K": {"highest_power_factor_over_relaxation_time_1e10_W_per_m_K2_s": {"300 K": 4.5}, "doping_at_that_power_factor_per_cm3": {"300 K": 2e+19}, "seebeck_coefficient_at_that_power_factor_microvolt_per_K": {"300 K": 130}}, "gap_of_these_bands_eV": 0.23}, "ground_state": {"method": "r²SCAN+rVV10", "program": "dft", "energy_above_hull_meV_per_atom": 50, "magnetic_order": "none"}, "notes_on_the_results": {"notes": ["The undoped crystal's own electrons and holes change the coefficient by 10 μV/K or more up to 10¹⁹ per cm³ at 600 K and up to 10¹⁹ at 900 K, and the second set's often at heavier doping and lower temperature too. Those values hang on the gap, and on giving electrons and holes the same relaxation time. r²SCAN usually makes a gap too narrow. HSE06 gives these bands a gap of 0.47 eV.", "The bands have a gap of 0.23 eV, against a gap of 0.23 eV without spin–orbit coupling.", "Within 0.3 eV of their top, the valence bands have maxima at a point near k = (0.4, 0, −0.67) (2 valleys). Here k is in the reciprocal axes of the conventional cell. Valleys with a barrier of under 15 meV between them count as one.", "The undoped values hang on the gap, and the coefficient above all on the assumption that electrons and holes have the same relaxation time. At 300 and 600 K the two sets disagree even in its sign, so the bands alone don't settle it. At 300 K they hold only for a perfect crystal, since a real one's defects can outnumber so few carriers.", "The highest power factor is sought among the dopings of 10¹⁷ to 10²¹ per cm³ that give the coefficient the carriers' own sign, and leave the Fermi level within 0.5 eV of the gap. At 300, 600 and 900 K it is still rising at one of those limits. At 300 K its coefficient is under 100 μV/K in size, so the carriers' own conduction of heat would leave a poor thermoelectric.", "The remaining notes are on the crystal's structure and ground state.", "Another structure of this formula, a measured one (COD 2107064) in space group Pnma, whose strongest bonds, judged by their lengths, form layers, lies 30 meV per atom below the crystal.", "In r²SCAN+rVV10, a gap as narrow as this crystal's is often half the real one, or less."]}, "run_times": {"this_property": ["r²SCAN single point, 2 runs (4 atoms): 4 s (96 k-points) and 8 s (420 k-points) on 4 vCPUs (AMD EPYC).", "r²SCAN single point with band energies, 4 runs (4 atoms, 270 k-points): from 5 s (bands at 20 k-points) to 10 s (bands at 390 k-points) on 4 vCPUs (AMD EPYC), summing to 29 s.", "r²SCAN+SOC single point with band energies, 3 runs (4 atoms, 210 k-points): from 8 s (bands at 129 k-points) to 12 s (bands at 288 k-points) on 16 vCPUs (AMD EPYC), summing to 31 s.", "BoltzTraP2, band interpolation and Boltzmann transport (4 atoms, 3 bands, 596 irreducible k-points): 10 s on 4 vCPUs (AMD EPYC).", "BoltzTraP2, band interpolation and search for valleys (4 atoms, 3 bands, 596 irreducible k-points): 9 s on 4 vCPUs (AMD EPYC).", "Together these used 12 vCPU-minutes."]}}